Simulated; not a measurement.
{"formula": "Fr2TlYI6", "space_group": "Fm-3m", "property": "spin–orbit splittings at the band edges", "method": {"name": "r²SCAN with spin–orbit coupling", "program": "dft", "known_error": "In our tests on 11 semiconductors with no atom heavier than tellurium, r²SCAN's split-off energies were typically 5% under the measured ones (in Carrier and Wei, arXiv:cond-mat/0403409), while its gaps are usually too narrow, and its spin splittings have had only one test against measurement (Sakano et al., arXiv:1205.3005)."}, "notes": ["The bands, and so the gap, were made self-consistent with spin–orbit coupling, with no atom moved.", "The crystal has an inversion, which with time reversal keeps every level twofold, so no band's spins are split.", "The remaining notes are on the crystal's structure and ground state.", "Nearly all the compounds of Fr from which the hull is built are copies of like elements' compounds, so a missing competing phase is likelier than usual.", "The gap of a halide in r²SCAN+rVV10 is typically 25 to 35% too narrow, by our tests.", "With spin–orbit coupling a gap in r²SCAN+rVV10 is usually too narrow, so it needn't be nearer the real one than the gap without."], "structure": {"cell": {"a": 12.57}, "sites": [["Fr", "8c", 0.25, 0.25, 0.25], ["Tl", "4a", 0, 0, 0], ["Y", "4b", 0.5, 0.5, 0.5], ["I", "24e", 0.2616, 0, 0]], "relaxed_in": "r²SCAN+rVV10", "starting_structure": "a guess, made by putting other elements into another crystal's structure, with its cell estimated from like compounds, by learned potentials and a fit to DFT's volumes"}, "values": {"r²SCAN_gap_without_the_coupling_eV": 3.34, "r²SCAN_gap_with_the_coupling_eV": 3.07, "valence_top_at": "L", "conduction_bottom_at": "L", "valence_spin_splitting_meV": 0, "valence_spin_splitting_coefficient_α_eV_Å": 0, "conduction_spin_splitting_meV": 0, "conduction_spin_splitting_coefficient_α_eV_Å": 0}, "ground_state": {"method": "r²SCAN+rVV10", "program": "dft", "energy_above_hull_meV_per_atom": 41, "magnetic_order": "none"}, "notes_on_the_results": {"notes": ["Without the coupling, the conduction edge at L has three levels within 245 meV. With it, the second pair of levels there lies 356 meV higher than the first, and the third 393 meV higher. The closest fit to one threefold level has a split-off energy of 283 meV. That doesn't count as a value, since the fit misses one of the levels by 41 meV.", "Without the coupling, the valence edge isn't a threefold level that lies clear of the other bands, so it gets no split-off energy."]}, "run_times": {"this_property": ["r²SCAN single point, 2 runs (10 atoms): 14 s (3×3×3 k-mesh) and 24 s (5×5×5 k-mesh) on 4 vCPUs (Intel Xeon).", "r²SCAN single point with band energies, 2 runs (10 atoms, 3×3×3 k-mesh): 23 s (bands at 12 k-points) and 33 s (bands at 22 k-points) on 4 vCPUs (Intel Xeon).", "r²SCAN+SOC single point with band energies (10 atoms, 3×3×3 k-mesh, with a search for the band edges over many further k-points): 2.9 min on 16 vCPUs (Intel Xeon).", "Together these used 53 vCPU-minutes."]}}